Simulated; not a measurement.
{"kind": "a ferroelectric domain wall in a random alloy", "material": "Al₀.₉₁₇Y₀.₀₈₃N", "phase": "wurtzite (P6₃mc), whose non-polar parent has flat hexagonal layers. That phase is assumed, and needn't be the stable one, nor switch in practice", "condition": "on its own relaxed lattice", "wall": "180° wall on (11-20), the armchair inversion boundary", "method": "Plane-wave PAW DFT at 0 K, with no applied field and no zero-point energy, in the DFT code, whose builds are named with the runs below. The main method is r²SCAN+rVV10, on whose forces the structures were relaxed. The periodic cell has 240 sites and two walls, and is 24 Å long. It holds one random arrangement (number 1), with the guests spread evenly over the planes, and its lattice is the single domain's, relaxed in the host's shape. The wall's energy is the mean of four walls, from two cells in which the domains have changed places, so that the alloy's local preference for either domain cancels. One wall was then put at four places, 1.6 Å apart, which climbing elastic bands join, with the wall held flat, so that all the rows of atoms in one plane reverse together. A wall that moves row by row meets lower barriers. The learned potential PET-MAD proposed starts and steps. It relaxed 6 shaken copies of each single domain, 11 of each place of the wall and several starting paths for each band, and DFT tried the lowest. A copy of a single domain in which a row had reversed wasn't counted, though in a rich alloy one can be lower. The values in r²SCAN, PBEsol, LDA and HSE06 are single points on the main method's structures, stretched as each one's lattice of the pure host is, which tend to agree better than separate relaxations would. In a rich alloy the pure host's stretch leaves the other methods under stress. The DFT code's energies are on a shifted 2×2×1 k-mesh, at a cutoff of 540 eV (510 in HSE06). Its search for lower electronic states was on for each of those points, which were closed shells, without spin.", "numerical_checks": "One arrangement in a small cell is only a sample. Along one series of AlScN the wall's energy strayed from a smooth trend by up to about 20%. Barriers hold only for the cell that is named, since in AlN eight lone defects' effects on one changed by 100% of their mean size, on average, in a cell of twice the area.", "series": ["The 180° wall on (11-20), the armchair inversion boundary, in AlN alloyed with Y, in arrangement 1, changing the share of its Al that is replaced", "The 180° wall on (11-20), the armchair inversion boundary, in AlN with about 8% of its Al replaced, in arrangement 1, changing the guests"], "lab_check": "No measured barrier or binding energy was found, nor any directly measured wall energy, so those are unchecked. The main method met five of six marks on walls' structure and gap, which were set beforehand. At GaN's (10-10) wall one domain's Ga layers lie 7.5 pm along c from the other's N layers, against a measured 8 ± 1 (7% less), and the wall expands by 4.7 pm, against 0 ± 4, which is the miss (1.7% of the planes' spacing; Labat et al., doi:10.1021/acsnano.5b03857). That plane is lower than (11-20), as is seen. The gap there is unchanged within 0.4%, where luminescence suggests a fall of 0.55% (arXiv:1607.04036). That met its mark only barely, so small changes of a gap shouldn't be trusted. In GaN with 31% Sc, the steps between facing columns are 2% larger for the metals, and 15% smaller for N, than those imaged in a film that its authors modelled at that share (arXiv:2312.08645).", "wall_energy_mJ_per_m2": {"r²SCAN+rVV10": 246, "r²SCAN": 232, "PBEsol": 241, "LDA": 254, "HSE06": 234}, "mean_barrier_of_the_three_steps_in_both_directions_mJ_per_m2": {"r²SCAN+rVV10": 272, "r²SCAN": 273, "PBEsol": 248, "LDA": 262, "HSE06": 269}, "agreement": "The methods agree on the sign of the wall's energy, and span 9% of the largest value. The methods agree on the sign of the mean barrier to one step of the wall, and span 9% of the largest value.", "frame": "The wall lies in the xy plane, with the domain A above it and B below, and a step moves it upwards, so that B grows. From the non-polar parent, A's cations are shifted against its anions towards +x, and B's towards −x, and at a 90° wall both towards +z as well. A row is a line of atoms along x.", "steps": [{"band": 1, "cations_in_the_rows_that_reverse": {"Al": 8}, "barrier_upwards_and_downwards_eV": {"r²SCAN+rVV10": [2.091, 2.022], "r²SCAN": [2.089, 2.023], "PBEsol": [1.924, 1.857], "LDA": [1.995, 1.927], "HSE06": [2.06, 1.991]}}, {"band": 2, "cations_in_the_rows_that_reverse": {"Al": 7, "Y": 1}, "barrier_upwards_and_downwards_eV": {"r²SCAN+rVV10": [1.824, 1.857], "r²SCAN": [1.839, 1.864], "PBEsol": [1.663, 1.698], "LDA": [1.732, 1.762], "HSE06": [1.8, 1.835]}}, {"band": 3, "cations_in_the_rows_that_reverse": {"Al": 7, "Y": 1}, "barrier_upwards_and_downwards_eV": {"r²SCAN+rVV10": [1.82, 1.639], "r²SCAN": [1.83, 1.641], "PBEsol": [1.65, 1.504], "LDA": [1.709, 1.57], "HSE06": [1.798, 1.614]}}], "in_r²SCAN+rVV10": {"lattice_Å": {"a": 3.161, "c": 5.036}, "shift_between_the_domains_as_a_share_of_the_pure_host's": 1.0, "wall's_area_in_the_cell_Å2": 110.3, "pure_host's_wall_energy_mJ_per_m2": 299, "bonds_and_charges": {"about": "An ion's neighbours are the counter-ions within 1.27 times the mean of its three shortest bonds.", "in_a_single_domain": {"Al": {"ions_by_number_of_neighbours": {"4": 110}, "shortest_mean_longest_bond_Å": [1.825, 1.901, 1.986], "least_and_most_Bader_charge": [2.49, 2.5]}, "N": {"least_and_most_Bader_charge": [-2.5, -2.19]}, "Y": {"ions_by_number_of_neighbours": {"4": 9, "5": 1}, "shortest_mean_longest_bond_Å": [2.14, 2.2, 2.747], "least_and_most_Bader_charge": [1.95, 1.99]}}, "within_2.9_Å_of_the_walls": {"Al": {"ions_by_number_of_neighbours": {"4": 59}, "shortest_mean_longest_bond_Å": [1.82, 1.894, 2.045], "least_and_most_Bader_charge": [2.49, 2.5]}, "N": {"least_and_most_Bader_charge": [-2.51, -2.19]}, "Y": {"ions_by_number_of_neighbours": {"4": 3, "5": 2}, "shortest_mean_longest_bond_Å": [2.12, 2.234, 2.772], "least_and_most_Bader_charge": [1.95, 1.99]}}}}, "gap_on_the_k-mesh,_which_misses_Γ,_in_a_single_domain_and_with_the_walls_eV": {"r²SCAN+rVV10": [4.67, 4.63], "HSE06": [5.49, 5.45]}, "structure_in_r²SCAN+rVV10": {"about": "The atoms within 2.9 Å of the plane where the domains were joined, in Å.", "cell": [[10.071, 0.0, 0.0], [0.0, 10.95, 0.0], [-0.03, 2.805, 23.782]], "atoms": ["Al -0.298 4.463 -2.384", "Al 2.114 6.296 -2.371", "N 0.225 6.297 -2.328", "N 2.611 4.478 -2.394", "Al -0.274 9.967 -2.347", "Al 2.268 0.827 -2.424", "N 0.379 0.802 -2.428", "N 2.856 9.964 -2.400", "Y 4.828 4.328 -2.318", "Al 7.362 6.301 -2.359", "N 5.522 6.334 -2.178", "N 7.825 4.465 -2.427", "Al 4.772 10.044 -2.401", "Al 7.295 0.852 -2.479", "N 5.371 0.903 -2.426", "N 7.895 9.980 -2.358", "Al -0.165 1.773 -0.909", "Al 2.149 3.554 -0.821", "N 0.253 3.584 -0.801", "N 2.811 1.783 -0.862", "Al -0.253 7.258 -0.796", "Al 2.269 9.005 -0.859", "N 0.341 9.035 -0.831", "N 2.806 7.202 -0.847", "Al 4.746 1.677 -0.835", "Al 7.387 3.544 -0.797", "N 5.506 3.323 -0.498", "N 8.026 1.850 -1.104", "Al 4.742 7.237 -0.804", "Al 7.243 8.933 -0.897", "N 5.314 8.991 -0.935", "N 7.933 7.214 -0.848", "Al 0.469 9.950 0.826", "Al 2.854 0.756 0.766", "N 0.073 0.846 0.773", "N 2.364 9.903 0.817", "Al 0.373 4.519 0.857", "Al 2.917 6.264 0.822", "N -0.153 6.319 0.860", "N 2.289 4.498 0.822", "Al 5.382 9.808 0.755", "Y 7.871 0.783 0.768", "N 4.806 0.589 0.635", "N 7.276 9.698 0.787", "Al 5.524 4.542 0.915", "Al 7.990 6.307 0.803", "N 4.834 6.288 0.805", "N 7.477 4.499 0.892", "Al 0.483 7.225 2.384", "Al 2.933 9.029 2.383", "N -0.194 9.034 2.368", "N 2.383 7.213 2.380", "Al 0.493 1.743 2.399", "Al 2.888 3.651 2.391", "N -0.118 3.564 2.430", "N 2.479 1.737 2.414", "Al 5.406 7.220 2.328", "Al 7.954 8.996 2.343", "N 4.817 9.021 2.356", "N 7.278 7.269 2.210", "Y 5.251 1.743 2.443", "Al 8.031 3.548 2.473", "N 4.736 3.840 2.421", "N 7.452 1.804 2.609"]}, "run_times": ["r²SCAN+rVV10 relaxation of the unit cell, with starts or steps proposed by the learned potential PET-MAD, and its Berry phases (4 atoms): 26 s on 8 vCPUs (AMD EPYC).", "r²SCAN+rVV10 relaxations and elastic bands of a clean wall in the DFT code, with starts or steps proposed by the learned potential PET-MAD (60 atoms): 322 s on 8 vCPUs (AMD EPYC).", "r²SCAN+rVV10 single points, with a search for lower electronic states (60 atoms): 61 s on 8 vCPUs (AMD EPYC).", "r²SCAN+rVV10 relaxations of the alloy's two single domains, in the DFT code, with starts or steps proposed by the learned potential PET-MAD (240 atoms): 395 s on 16 vCPUs (AMD EPYC).", "r²SCAN+rVV10 relaxations of the alloy with the wall at one place, in the DFT code, with starts or steps proposed by the learned potential PET-MAD, 5 runs (240 atoms): 222 to 369 s each on 16 vCPUs (AMD EPYC, Intel Xeon).", "r²SCAN+rVV10 elastic bands of one step of the wall, in the DFT code, with starts or steps proposed by the learned potential PET-MAD, 3 runs (240 atoms): 1,112 to 2,166 s each on 16 vCPUs (AMD EPYC).", "r²SCAN+rVV10 single points, with a search for lower electronic states (240 atoms): 1,607 s on 16 vCPUs (AMD EPYC).", "r²SCAN relaxation of the unit cell, with starts or steps proposed by the learned potential PET-MAD, and its Berry phases (4 atoms): 22 s on 8 vCPUs (AMD EPYC).", "r²SCAN single points, with a search for lower electronic states (240 atoms): 1,583 s on 16 vCPUs (AMD EPYC).", "PBEsol relaxation of the unit cell, with starts or steps proposed by the learned potential PET-MAD, and its Berry phases (4 atoms): 20 s on 8 vCPUs (AMD EPYC).", "PBEsol single points, with a search for lower electronic states (240 atoms): 369 s on 16 vCPUs (AMD EPYC).", "LDA relaxation of the unit cell, with starts or steps proposed by the learned potential PET-MAD, and its Berry phases (4 atoms): 17 s on 8 vCPUs (AMD EPYC).", "LDA single points, with a search for lower electronic states (240 atoms): 301 s on 16 vCPUs (AMD EPYC).", "HSE06 relaxation of the unit cell, with starts or steps proposed by the learned potential PET-MAD (4 atoms): 19 s on 8 vCPUs (AMD EPYC).", "HSE06 single points, with a search for lower electronic states (240 atoms): 145 s on one H200."]}